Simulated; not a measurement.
{"formula": "Y2RuPdAl4", "space_group": "Amm2", "property": "relaxed structure and formation energy", "method": {"name": "r²SCAN", "program": "dft", "known_error": "On alloys and other crystals with few anions or none in our tests, it missed measured formation enthalpies by 0.05 eV per atom and volumes by 1.5% on average. Its competing phases and elements may have used any of our builds. Put on one zero, their energies agreed within 0.13 meV per atom in nine of ten, but about one magnetic run in fifty ended in another state."}, "notes": ["A learned potential took the relaxation's first steps, and DFT finished it. No distortion of lower symmetry was looked for, except any that an order of spins or orbitals brings, so the crystal may be unstable against one.", "The hull is built from a list of measured and predicted phases of these elements, in the same method. Most of those were relaxed by a learned potential and then loosely by DFT, which in a few left the potential's cell as it was.", "In our tests the cohesive energies of 22 transition metals missed by 0.4 eV per atom on average, and a compound carries its elements' errors in proportion.", "The states at the Fermi level are averaged over about 0.1 eV.", "A label such as Y1 counts that element's sites, in the structure's order.", "The formation energy is relative to hcp Y (ferromagnetic in r²SCAN, unlike the real metal; the moments lower that metal by about 40 meV per Y atom), hcp Ru, fcc Pd (ferromagnetic in r²SCAN, unlike the real metal; the moments lower that metal by about 10 meV per Pd atom) and fcc Al.", "Our list of phases has no other structure of this formula, so none was compared."], "values": {"formation_energy_eV_per_atom": -0.73, "energy_above_hull_meV_per_atom": 56, "cohesive_energy_eV_per_atom": 4.86, "band_gap_eV": 0.0, "states_at_fermi_level_per_eV_per_atom": 0.59, "unenhanced_sommerfeld_coefficient_mJ_per_K2_per_mol_of_atoms": 1.4, "density_g_per_cm3": 5.38, "volume_Å3_per_atom": 19.02, "magnetic_order": "none", "dimensions_of_bonding": 3, "is_polar": true, "nearest_neighbours_Å": {"Pd–Al": 2.56, "Ru–Al": 2.56, "Y–Ru": 2.81, "Y–Pd": 2.86}, "neighbours": {"Y1": "3 Ru (1 at 2.81 and 2 at 3.11 Å) and 10 Al (4 at 3.15, 2 at 3.18 and 4 at 3.35 Å)", "Y2": "3 Pd (1 at 2.86 and 2 at 3.07 Å) and 10 Al (4 at 3.16, 2 at 3.18 and 4 at 3.37 Å)", "Ru": "6 Al (2 at 2.56 and 4 at 2.57 Å) and 3 Y (1 at 2.81 and 2 at 3.11 Å)", "Pd": "6 Al (2 at 2.56 and 4 at 2.59 Å) and 3 Y (1 at 2.86 and 2 at 3.07 Å)", "Al1": "1 Pd at 2.56 Å, 2 Ru at 2.57 Å, 4 Al (1 at 2.74, 2 at 2.97 and 1 at 3.25 Å) and 5 Y (2 at 3.16, 1 at 3.18 and 2 at 3.35 Å)", "Al2": "1 Ru at 2.56 Å, 2 Pd at 2.59 Å, 4 Al (1 at 2.79, 2 at 2.97 and 1 at 3.25 Å) and 5 Y (2 at 3.15, 1 at 3.18 and 2 at 3.37 Å)"}, "shortest_distances_of_other_pairs_Å": {"Y–Y": 3.79}, "lowest_mixture_of_other_formulas": [{"formula": "Y3Ru4Al12", "space_group": "P6_3/mmc", "share_of_atoms": 0.475, "formation_energy_eV_per_atom": -0.72, "structure_is_by_analogy": true}, {"formula": "YPdAl", "space_group": "Pnma", "share_of_atoms": 0.375, "formation_energy_eV_per_atom": -0.916, "structure_is_from": "the Materials Project"}, {"formula": "Y2RuAl3", "space_group": "P6_3/mmc", "share_of_atoms": 0.15, "formation_energy_eV_per_atom": -0.673, "structure_is_by_analogy": true}], "energy_above_that_mixture_meV_per_atom": 56}, "structure": {"cell": {"a": 7.113, "b": 4.196, "c": 10.198}, "sites": [["Y", "2a", 0, 0, 0], ["Y", "2b", 0.5, 0, 0.1294], ["Ru", "2a", 0, 0, 0.2754], ["Pd", "2b", 0.5, 0, 0.8491], ["Al", "4c", 0.1924, 0, 0.7187], ["Al", "4c", 0.304, 0, 0.4097]], "relaxed_in": "r²SCAN", "before_relaxation": {"source": "a calculated one from the Open Quantum Materials Database", "space_group": "Amm2", "cell": {"a": 7.107, "b": 4.233, "c": 10.154}, "sites": [["Y", "2a", 0, 0, 0], ["Y", "2b", 0.5, 0, 0.1358], ["Ru", "2a", 0, 0, 0.2779], ["Pd", "2b", 0.5, 0, 0.8535], ["Al", "4c", 0.1932, 0, 0.716], ["Al", "4c", 0.304, 0, 0.4184]]}}, "notes_on_the_results": {"notes": ["No lower state came from starting with parallel spins."]}, "run_times": {"relaxation_and_ground_state": ["The learned potential PET-MAD, first guess at the structure, which DFT may not use (8 atoms): 12 s on 4 vCPUs (AMD EPYC).", "r²SCAN single point, 5 runs (8 atoms): from 9 s (240 k-points, light settings) to 22 s (576 k-points) on 4 vCPUs (AMD EPYC), summing to 86 s.", "r²SCAN relaxation, 2 runs (8 atoms, 5 steps): 10 s (240 k-points) and 15 s (576 k-points) on 16 vCPUs (AMD EPYC).", "r²SCAN single point with band energies (8 atoms, 288 k-points, bands at 244 k-points): 10 s on 16 vCPUs (AMD EPYC).", "Together these used 16 vCPU-minutes."]}}